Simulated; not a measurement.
{"formula": "C10H8N6Se2Zn", "space_group": "Cmce", "property": "electric field gradients and quadrupole couplings", "method": {"name": "r²SCAN+rVV10", "program": "dft", "known_error": "In our tests on 74 crystals, 83 quadrupole couplings of various elements lay typically 10% from the measured ones, and within 25% four times in five, though small ones can be far off."}, "notes": ["The gradients are for atoms at rest. Vzz is the tensor's principal value of largest size. A coupling is the size of eQVzz/h, for the isotope's tabulated quadrupole moment Q (Stone, IAEA, INDC(NDS)-0833, 2021). A site's number counts its element's sites in the structure's order.", "Our tests had no ²H, and no ¹⁴N in a molecule. Where water or a CH₃, NH₃ or NH₄ group turns, a measured coupling is an average, and can be far smaller.", "The remaining notes are on the crystal's structure and ground state.", "The gap in r²SCAN+rVV10 is typically 20 to 30% too narrow, by our tests."], "caution": "Some of these results are doubtful; see the notes after them.", "structure": {"cell": {"a": 9.405, "b": 15.651, "c": 8.78}, "sites": [["Zn", "4a", 0, 0, 0], ["C", "8e", 0.25, 0.0254, 0.25], ["C", "8e", 0.25, 0.1962, 0.25], ["C", "8f", 0, 0.1194, 0.7293], ["C", "16g", 0.1728, 0.15, 0.1445], ["N", "8f", 0, 0.1021, 0.86], ["N", "16g", 0.1672, 0.0645, 0.1482], ["H", "8e", 0.25, 0.2654, 0.25], ["H", "8e", 0.25, 0.4563, 0.25], ["H", "16g", 0.1129, 0.1814, 0.0553], ["Se", "8f", 0, 0.1435, 0.5339]], "relaxed_in": "r²SCAN+rVV10", "starting_structure": "a measured one from the Crystallography Open Database"}, "values": {"sites": {"Zn": {"Vzz_1e21_V_per_m2": -5.68, "asymmetry": 0.08, "isotope": "67Zn", "quadrupole_coupling_size_MHz": 16.8, "highest_NQR_line_MHz": 5.02}, "C1": {"Vzz_1e21_V_per_m2": 3.38, "asymmetry": 0.82}, "C2": {"Vzz_1e21_V_per_m2": 3.02, "asymmetry": 0.03}, "C3": {"Vzz_1e21_V_per_m2": -3.64, "asymmetry": 0.08}, "C4": {"Vzz_1e21_V_per_m2": 4.19, "asymmetry": 0.63}, "N1": {"Vzz_1e21_V_per_m2": -3.05, "asymmetry": 0.07, "Vzz_axis": "towards a neighbouring C", "isotope": "14N", "quadrupole_coupling_size_MHz": 1.51, "highest_NQR_line_MHz": 1.16}, "N2": {"Vzz_1e21_V_per_m2": -7.35, "asymmetry": 0.21, "Vzz_axis": "at 59° to its shortest bond (to C)", "isotope": "14N", "quadrupole_coupling_size_MHz": 3.63, "highest_NQR_line_MHz": 2.91}, "H1": {"Vzz_1e21_V_per_m2": 2.87, "asymmetry": 0.05, "isotope": "2H", "quadrupole_coupling_size_MHz": 0.198, "highest_NQR_line_MHz": 0.151}, "H2": {"Vzz_1e21_V_per_m2": 2.79, "asymmetry": 0.07, "isotope": "2H", "quadrupole_coupling_size_MHz": 0.193, "highest_NQR_line_MHz": 0.148}, "H3": {"Vzz_1e21_V_per_m2": 2.72, "asymmetry": 0.04, "isotope": "2H", "quadrupole_coupling_size_MHz": 0.188, "highest_NQR_line_MHz": 0.143}, "Se": {"Vzz_1e21_V_per_m2": 53.5, "asymmetry": 0.02}}}, "ground_state": {"method": "r²SCAN+rVV10", "program": "dft", "energy_above_hull_meV_per_atom": 270, "magnetic_order": "none"}, "notes_on_the_results": {"notes": ["By Löwdin's projections, N1's p orbital along the axis of Vzz holds 1.44 electrons, and the two across it 1.29 each on average; N2's p orbital along the axis of Vzz holds 1.59 electrons, and the two across it 1.18 each on average. These counts move charge from anions to cations, so they compare only between sites with like neighbours, and to about 0.03 electron. In our tests such counts followed large changes of a gradient, but not always those of about 10%.", "Where the asymmetry is near 1, Vzz's sign and axis say little.", "The remaining notes are on the crystal's structure and ground state.", "Its volume ends 6% smaller and its cell's b ends 6% shorter than in the measured structure from which it began. The calculation leaves out thermal and zero-point expansion."]}, "run_times": {"this_property": ["r²SCAN+rVV10 single point with electric field gradients (54 atoms, 72 k-points): 15 s on 16 vCPUs (AMD EPYC).", "r²SCAN+rVV10 single point (54 atoms, 72 k-points): 33 s on 16 vCPUs (AMD EPYC).", "Together these used 13 vCPU-minutes."]}}